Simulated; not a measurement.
{"formula": "PtSeS", "space_group": "C2/m", "property": "dielectric response", "method": {"name": "r²SCAN perturbation theory for the field, and r²SCAN+rVV10 finite displacements for the vibrations, at 0 K", "program": "dft", "known_error": "In our tests against measurements, in r²SCAN, electronic permittivities over 5, in transition metals' compounds, were typically 16% too high (12 crystals), and static ones under 20 in those compounds were 13% off (10, mostly measured at room temperature)."}, "notes": ["In our tests on crystals that have gaps under 1.5 eV and no Pb or Bi, the electronic permittivity was up to 40% off.", "The indices and the reflectance, at normal incidence, hold well below the gap and above the vibrations, and the polarisability is by Clausius and Mossotti's relation. A single permittivity is a mean over directions, and the single index and the reflectance follow from the mean electronic permittivity. The principal indices are listed lowest first, and the birefringence is their spread.", "Tensors have x along a and y in the plane of a and b, and a Born tensor is that of the atom at its site's listed position, with a row for each direction of the field. An element's sites are numbered in the structure's order.", "The listed frequencies are harmonic, at Γ and transverse, with each degenerate set given once. Stability away from Γ wasn't calculated.", "The values leave out spin–orbit coupling."], "caution": "Some of these results are doubtful; see the notes after them.", "structure": {"cell": {"a": 11.55, "b": 3.601, "c": 6.246, "beta": 99.29}, "sites": [["Pt", "2a", 0, 0, 0], ["Pt", "2d", 0, 0.5, 0.5], ["Se", "4i", 0.1222, 0, 0.3709], ["S", "4i", 0.3965, 0, 0.1375]], "relaxed_in": "r²SCAN+rVV10", "starting_structure": "a calculated one from the Alexandria database"}, "values": {"static_permittivity": 13.8, "electronic_permittivity": 13.0, "ionic_permittivity": 0.8, "refractive_index": 3.61, "principal_refractive_indices": [2.833, 3.934, 3.937], "birefringence": 1.104, "reflectance_below_the_gap": 0.32, "electronic_polarisability_Å3_per_formula_unit": 12.2, "static_permittivity_tensor": [[8.19, 0, -1.01], [0, 16.7, 0], [-1.01, 0, 16.5]], "electronic_permittivity_tensor": [[8.12, 0, -0.84], [0, 15.5, 0], [-0.84, 0, 15.4]], "born_charges_e": [{"site": "Pt1", "mean": 1.8, "tensor": [[-0.18, 0, -0.28], [0, 3.02, 0], [-0.22, 0, 2.58]]}, {"site": "Pt2", "mean": 1.65, "tensor": [[0.35, 0, -0.52], [0, 2.09, 0], [-0.62, 0, 2.52]]}, {"site": "Se", "mean": -0.9, "tensor": [[-0.13, 0, 0.06], [0, -1.25, 0], [0.1, 0, -1.33]]}, {"site": "S", "mean": -0.83, "tensor": [[0.04, 0, 0.34], [0, -1.3, 0], [0.32, 0, -1.22]]}], "infrared_active_frequencies_cm-1": [100, 115, 180, 218, 224, 227, 308, 322, 330], "permittivity_that_each_adds": [0.01, 0.06, 0.01, 0.15, 0.12, 0.07, 0.22, 0.0, 0.16], "other_optical_frequencies_cm-1": [176, 184, 196, 288, 305, 337], "highest_polar_longitudinal_frequency_cm-1": 336}, "ground_state": {"method": "r²SCAN+rVV10", "program": "dft", "energy_above_hull_meV_per_atom": 15, "magnetic_order": "none"}, "notes_on_the_results": {"notes": ["Light that passes straight through the layers has indices of 3.930 and 3.937, which differ by 0.007. The least direct gap is only 1.10 eV in r²SCAN+rVV10, whose gaps are usually too narrow, so the electronic permittivity and the figures that grow with it may be too large. In our tests r²SCAN's ε∞ was 7% above measurement in GaAs, but 29% in Cu₂O, whose band edge has d states.", "For a field straight across the layers the static permittivity is 8.08. Of the 0.80 that the ions add to the mean permittivity, 0.22 comes from the vibration at 308 cm⁻¹ (kinetic energy 81% S and 19% Pt), 0.16 from that at 330 cm⁻¹ (82% S and 17% Pt) and 0.15 from that at 218 cm⁻¹ (55% Se and 44% Pt). The polar vibrations' mean frequency, weighted by what each adds and taken over inverse squares, is 226 cm⁻¹. That leaves out those under 115 cm⁻¹, which together add only 0.01.", "The lowest optical vibration's kinetic energy is 74% Pt and 17% Se, and the highest one's 99% S.", "The structure's symmetry forbids piezoelectricity.", "The remaining notes are on the crystal's structure and ground state.", "At its size, the gap in r²SCAN+rVV10 is typically 20 to 40% too narrow, by our tests, and can be under half the real one."]}, "run_times": {"this_property": ["r²SCAN+rVV10 finite-difference Γ-point phonons with their ground state (6 atoms, 200 k-points): 65 s on 16 vCPUs (Intel Xeon).", "r²SCAN DFPT permittivity and Born charges with their ground state (6 atoms, 200 k-points, 1,372-point k-mesh for the density and further k-points of its own for the field's response): 48 s on 16 vCPUs (AMD EPYC).", "Together these used 30 vCPU-minutes."]}}